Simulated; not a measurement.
{"formula": "WS2", "space_group": "R3m", "property": "point defect", "of": {"defect": "Nb on W's site"}, "method": {"name": "HSE06 supercell at one k-point, with the atoms held where r²SCAN+rVV10 left them after a search in PBEsol, and corrected for its size", "program": "VASP 6.6.1, with our DFT code for the band gap and the permittivities, and pydefect 0.10.1 for the correction", "known_error": "Only two deep acceptors' levels were checked, which were 0.06 and 0.13 eV deeper than measured."}, "notes": ["Charges from +1 to −1 were calculated, in a supercell of 48 atoms whose images lie 9.6 Å apart. There, at one mean-value k-point, away from Γ, VASP relaxed eight defect structures with PBEsol, and then, with r²SCAN+rVV10, the best at each charge that the defect held. A relaxation stops, often at its first step in the second functional, once it is predicted to gain under 4 meV more in the first or 8 meV in the second, and that gain is counted. One that runs out of steps may have up to 50 meV left. The size correction (after Kumagai and Oba) uses a static permittivity of 5.5 to 13.4 by axis.", "Where Nb has a partly filled d or f shell, its levels are less sure, since its structures and spins are r²SCAN's, and a hybrid too can misplace such a shell.", "Only the nearest neighbours are listed, so longer bonds may be left out.", "A shallow level's depth isn't the hybrid's own, since the model takes its mass and permittivity from the study in r²SCAN.", "The remaining notes are on the crystal's structure and ground state.", "The gap in r²SCAN+rVV10 is typically 20 to 30% too narrow, by our tests.", "With spin–orbit coupling a gap in r²SCAN+rVV10 is usually too narrow, so it needn't be nearer the real one than the gap without."], "structure": {"cell": {"a": 3.172, "c": 18.714}, "sites": [["W", "3a", 0, 0, 0], ["S", "3a", 0, 0, 0.2499], ["S", "3a", 0, 0, 0.4168]], "relaxed_in": "r²SCAN+rVV10", "starting_structure": "a measured one from the Crystallography Open Database"}, "values": {"host_band_gap_eV": 1.61, "stable_charges": [0, -1], "transition_levels": [{"charges": "0/-1", "above_valence_band_eV": 0.09, "below_conduction_band_eV": 1.51, "kind": "shallow acceptor"}]}, "ground_state": {"method": "r²SCAN+rVV10", "program": "our DFT code", "energy_above_hull_meV_per_atom": 0, "magnetic_order": "none"}, "notes_on_the_results": {"notes": ["VASP then ran HSE06 on two of the defect's structures and on the perfect cell, with the atoms held. Those are the states that were stable in r²SCAN or might become so, and the hybrid hasn't tested any other charge. The valence-band top is the perfect cell's highest level, moved by r²SCAN's step from its k-point to the true top, and the gap of 1.6 eV is HSE06's by our DFT code. These values leave out spin–orbit coupling, which narrows the ground state's gap by 0.13 eV.", "As the Fermi level rises through the gap, the defect's charge goes from 0 to −1. (0/−1) is shallow: no deeper state of its hole was found, and a hydrogen-like model with a calculated band mass of 0.67 free-electron masses binds it by roughly 0.092 eV. No positive state was found to be stable in the gap.", "Counting from the valence-band top, the study from r²SCAN+rVV10's energies, in the same gap, has (0/−1) shallow, about 0.092 eV from the valence-band top by a hydrogen-like model.", "At a charge of −1, it has 6 S at 2.45 Å, where W had 6 S at 2.41 Å."]}, "run_times": {"this_property": ["Our DFT code, r²SCAN single point, 2 runs (3 atoms): 2 s (196 k-points) and 3 s (722 k-points) on 4 vCPUs (AMD EPYC).", "Our DFT code, r²SCAN single point with band energies, 3 runs (3 atoms): from 3 s (196 k-points, bands at 37 k-points) to 4 s (196 k-points, bands at 151 k-points) on 4 vCPUs (AMD EPYC), summing to 10 s.", "Our DFT code, HSE06 single point with band energies (3 atoms, 432 k-points, bands at 2 k-points): 15 s on 16 vCPUs (AMD EPYC).", "Our DFT code, r²SCAN DFPT Γ-point phonons, permittivity and Born charges with their ground state (3 atoms, 338 k-points, further k-points of its own for the field's response): 11 s on 4 vCPUs (AMD EPYC).", "pydefect, finite-size charge corrections, 9 runs: 2 s each on 4 vCPUs (AMD EPYC), summing to 18 s.", "Its runs, timed or not, include those on the perfect crystal, and the semilocal search for the defect's structures."]}}